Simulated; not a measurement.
{"title": "Selective deposition: binding and first reactions of SiH₄ [silane] on bare W(110)", "notation": "A star marks what is bound to the surface.", "series": [{"series": "Selective deposition: SiH₄ [silane] on each surface", "what_changes": "the surface"}, {"series": "Selective deposition: each precursor on bare W(110)", "what_changes": "the precursor"}], "method": {"slab": "The slab was cut from the bulk crystal, with 4 atomic layers. The lowest 2 are held at the bulk's places. For this record DFT relaxed all but the 32 held atoms of the slab's 64 (W₆₄), in a periodic cell of 10.95 by 10.95 Å at 109° (1.13 nm²) that is 25 Å high.", "dft": "Plane-wave PAW DFT, with a cutoff of 510 eV (around which the plane waves fade out), a 3×3 mesh of k-points centred on Γ, Gaussian smearing of 0.2 eV and a dipole correction. Each gas is one molecule in a box, at the same cutoff. Structures were converged on r²SCAN+rVV10's own forces, to 0.03 eV/Å unless a doubt says otherwise, by our optimiser, in which a learned potential only chooses the next point. Each energy is then a single point with a search for lower electronic states, magnetic ones included. The values in optB88-vdW, rev-vdW-DF2 and RPBE are such single points on r²SCAN+rVV10's structures, and not those methods' own minima or saddles. RPBE has no dispersion term, so can put a state that dispersion binds, as it does a large adsorbed molecule, far too high.", "search_for_poses": "Poses of the whole molecule were proposed by the learned potential PET-MAD-S 1.6.0 and another learned potential, from 208 starts and by brief heating. DFT relaxed 4 of the lowest. The bound state is the lowest that stayed whole, of those and of the reactions' own starts, and a lower one may exist.", "search_for_reactions": "The sorts of reaction were chosen by rule, from the molecule's groups and the face's sites. Each was searched with the potential PET-MAD (PET-MAD-S 1.6, learned from r²SCAN without spin), with D3(BJ) added, from many docked starts at a few sites of each kind and from the lowest poses, by climbing from half-made bonds and by driving them. DFT followed the likeliest paths of the likeliest sorts, going by their tops and by how firmly their products are held. A product is its own path's, and a lower one may lie at another site. A saddle has a negative curvature in DFT, and was followed down on both sides. No barrier was searched for between the gas, the bound state and a path's own start. A lower path, or another reaction altogether, may exist.", "warnings": "The optimiser's points go through the program's interface for dynamics, which can warn of a trajectory's energy whenever the search jumps to an unrelated structure. A real change of electronic state at a given structure shows against its single point, and is then listed as a doubt.", "states": "All of these are r²SCAN+rVV10's, unless a key names another method. An atom's number is its place in the cell, and a bonded neighbour is any atom within about 1.3 times the sum of the covalent radii, which at a saddle can be a mere contact. Energies count from the surface before the step, with any arriving gas far away. An imaginary wavenumber is from DFT's curvature along a direction that the optimiser's model gave, so its size is a lower limit. Where a molecule has no bound empty level, its LUMO is a state of its box. A d band's centre is taken from 10 eV below the Fermi level to 5 eV above. The dipole is the whole cell's, and is positive where its positive end is on top. Lists of vibrations hold the other atoms still, and so can give a smaller imaginary one. Positions are those of the molecule and the atoms that hold it, with the vacuum along +z."}, "known_errors": ["This method's transition states missed our check against measurements: r²SCAN+rVV10 put 18 of 19, mostly of small molecules on silicon and metals, lower against the gas than experiments do, and was off by 0.38 eV on average (76% of their mean size, or 3.7 decades in a rate at 250 °C), and rev-vdW-DF2 by 0.30 eV (59%). A second check judged r²SCAN+rVV10's mean errors by pass marks that we fixed beforehand. Its measurements are mostly of small molecules, and its desorptions mostly of weakly bound ones, near 200 K. The 55 free-energy barriers to desorption from metals were 22% off, mostly too high, which passes, but is no better than guessing one value for all (rev-vdW-DF2 was 30% off, mostly too low, and misses). Without Au and Ag r²SCAN+rVV10's error is 32%, which would miss. The 31 on bare oxides and graphite were 18% off, which passes (rev-vdW-DF2 was 29% off, and misses). The 20 prefactors of desorption were 1.5 decades off, mostly too high, which only just passes, but is no better than guessing one value for all. The 16 free-energy barriers to a first reaction on metals were 26% off, mostly too low, which misses (rev-vdW-DF2 was 26% off, mostly too low, and misses). The 14 free-energy barriers to a layer's decomposition on metals were 51% off, mostly too high, which misses, and is no better than guessing one value for all (rev-vdW-DF2 was 50% off, and misses). The worst was four times too high, in a perfect layer that left its fragments no free site, and 3 more layers gave no value. The 10 chances that a precursor reacts at a collision were 4.2 decades off, too high in 8, which misses, and is no better than guessing one value for all (rev-vdW-DF2 was 4.0 decades off, too high in 8, and misses). About half of those references are our estimates from the dose that saturates a face, whereas the calculation is for its best site. The 12 chances that H₂ or CH₄ reacts at a collision with a metal were 1.6 decades off, too high in 12, which passes (rev-vdW-DF2 was 1.0 decades off, too high in 10, and passes). The 43 full layers' densities were 27% off, which misses. On metals the outcome was right for 42 of 43 molecules that react on heating, and 18 of 27 that leave whole, which misses. Another 5 of its slowest cases hadn't ended. No rate was checked for a precursor of Mo, Ru or Hf, on a native oxide, or for any precursor on a layer.", "In r²SCAN+rVV10, 39 bound states moved by 0.02 eV on average (1% of the binding), and by 0.2 eV at most. The tops of 34 fastest reactions moved by 0.11 eV (11% of the barrier): four were lower by 0.1 to 0.5 eV, and three were higher, the worst by 0.8 and 1.2 eV. Once a slower reaction's top fell by 0.5 eV, which made it the fastest. Both searches share their potentials and their rules for sites, so they can miss the same path.", "Outside the rates, energies are electronic ones, extrapolated to no smearing, with no zero-point, thermal or entropy terms and no spin–orbit coupling. They hold for this slab and coverage, and the slab's size wasn't varied for this case.", "The face is one ideal slab, without steps, defects or impurities other than any that its description names, and it carries one such molecule in each cell.", "These are calculated steps on ideal slabs, and no forecast of whether or where a film grows, even where the methods agree. A rule that we built on such steps called 22 of 50 published cases of selective deposition rightly (44%), where always saying “no selectivity” gets 25."], "binding": {"value": {"quantity": "adsorption energy, which is negative where it binds. With its sign turned it's the barrier to desorption, if none lies in the way of adsorption", "eV": {"r²SCAN+rVV10": -3.15, "optB88-vdW": -2.42, "rev-vdW-DF2": -2.66, "RPBE": -2.06}, "agreement": "The slab's 3 methods with dispersion agree on the sign, and span 0.73 eV, or 23% of r²SCAN+rVV10's value. RPBE, without dispersion, has the same sign as r²SCAN+rVV10."}, "relaxed_poses_above_the_lowest_in_r²SCAN+rVV10_eV": "0.00 (it reacted), 0.30, 0.30, 0.30. These are the relaxations' own energies, before any search for a lower magnetic state.", "held_by": "3 bonds between its Si and the face's W and 3 bonds between its H and the face's W", "shortest_distances_Å": {"its Si to the face's W": 2.51, "its H to the face's W": 1.81}, "its_most_stretched_bond": "Si–H, by 18%", "states": {"the surface alone": {"bonded_neighbours_Å": {"W49": "10 W at 2.68 to 3.16", "W64": "10 W at 2.68 to 3.16"}, "bader_charges_e": {"W49": -0.06, "W64": -0.06}, "work_function_eV": 4.99, "d_band_centres_from_the_fermi_level_eV": {"W49": -0.2, "W64": -0.2}, "dipole_e_Å": 0.06}, "the free molecule": {"bonded_neighbours_Å": {"Si65": "H66 1.48, H68 1.48, H67 1.48, H69 1.48"}, "bader_charges_e": {"Si65": 2.77}, "homo_lumo_gap_eV": {"r²SCAN+rVV10": 8.81}}, "the bound molecule": {"bonded_neighbours_Å": {"W49": "H67 1.81, Si65 2.51, 10 W at 2.72 to 3.23", "W64": "H68 1.81, Si65 2.51, 10 W at 2.72 to 3.23", "Si65": "H69 1.48, H66 1.75, H67 1.75, H68 1.75, W49 2.51, W64 2.51, W61 2.59"}, "bader_charges_e": {"W49": 0.17, "W64": 0.17, "Si65": 1.57, "sum over the atoms from the gas": -0.73}, "work_function_eV": 4.74, "dipole_e_Å": 0.21}}, "vibrations": {"method": "r²SCAN+rVV10, harmonic, with imaginary wavenumbers written as negative", "moving_atoms": "H4Si", "zero_point_energy_less_the_reactants_eV": -0.01, "wavenumbers_per_cm": [2231, 1670, 1656, 1547, 1051, 987, 961, 683, 588, 553, 378, 358, 338, 220, 180]}, "positions_Å": "W49 3.68 5.18 12.69; W61 0.86 5.20 12.71; W64 1.82 2.54 12.69; Si65 2.36 4.14 14.54; H66 0.93 5.15 14.55; H67 3.58 5.39 14.48; H68 1.58 2.58 14.48; H69 2.47 4.06 16.01"}, "reactions": [{"sort": "scission of its Si–H bond", "equation": "SiH₄ → SiH₃* + H*", "reacting_bonds": {"where_the_path's_search_began": "over one W atom", "bonds_to_break": ["Si65–H67"], "pairs_that_the_search_drew_together": ["Si65–W49", "H67–W49"]}, "outcome": "One saddle was found on the path.", "values": [{"quantity": "barrier, from the bound molecule to the highest saddle", "eV": {"r²SCAN+rVV10": 0.02, "optB88-vdW": 0.02, "rev-vdW-DF2": 0.02, "RPBE": 0.03}, "agreement": "The slab's 3 methods with dispersion span 0.00 eV."}, {"quantity": "energy of the highest saddle, from the reactants apart", "eV": {"r²SCAN+rVV10": -3.13, "optB88-vdW": -2.39, "rev-vdW-DF2": -2.64, "RPBE": -2.03}, "agreement": "The slab's 3 methods with dispersion agree on the sign, and span 0.74 eV, or 24% of r²SCAN+rVV10's value. RPBE, without dispersion, has the same sign as r²SCAN+rVV10."}, {"quantity": "reaction energy with all the products on the surface, from the reactants apart", "eV": {"r²SCAN+rVV10": -3.53, "optB88-vdW": -2.75, "rev-vdW-DF2": -2.99, "RPBE": -2.38}, "agreement": "The slab's 3 methods with dispersion agree on the sign, and span 0.78 eV, or 22% of r²SCAN+rVV10's value. RPBE, without dispersion, has the same sign as r²SCAN+rVV10."}], "notes": ["In the potential, 10 of the 24 paths that were found reached the product with no saddle."], "states": [{"state": "the path's start", "is": "a minimum", "energy_eV": -3.15, "lengths_Å": {"Si65–H67": 1.75, "Si65–W49": 2.51, "H67–W49": 1.81}, "bonded_neighbours_Å": {"W49": "H67 1.81, Si65 2.51, 10 W at 2.72 to 3.23", "Si65": "H69 1.48, H68 1.75, H66 1.75, H67 1.75, W49 2.51, W64 2.51, W61 2.59", "H67": "Si65 1.75, W49 1.81"}, "bader_charges_e": {"W49": 0.17, "Si65": 1.56, "H67": -0.55, "sum over the atoms from the gas": -0.73}, "work_function_eV": 4.74, "dipole_e_Å": 0.21, "other_bonds_since_the_reactants": "W61–Si65, W61–H66, W64–Si65 and W64–H68 formed"}, {"state": "the saddle", "is": "a saddle", "energy_eV": -3.13, "lengths_Å": {"Si65–H67": 1.93, "Si65–W49": 2.48, "H67–W49": 1.79}, "imaginary_wavenumber_per_cm": 390, "bonded_neighbours_Å": {"W49": "H67 1.79, Si65 2.48, 10 W at 2.72 to 3.25", "Si65": "H69 1.48, H68 1.71, H66 1.74, W49 2.48, W64 2.53, W61 2.60", "H67": "W49 1.79"}, "bader_charges_e": {"W49": 0.14, "Si65": 1.44, "H67": -0.41, "sum over the atoms from the gas": -0.76}, "work_function_eV": 4.74, "dipole_e_Å": 0.21, "other_bonds_since_the_reactants": "W61–Si65, W61–H66, W64–Si65 and W64–H68 formed"}, {"state": "the path's end", "is": "a minimum", "energy_eV": -3.53, "lengths_Å": {"Si65–H67": 3.24, "Si65–W49": 2.49, "H67–W49": 2.0}, "bonded_neighbours_Å": {"W49": "H67 2.00, Si65 2.49, 10 W at 2.72 to 3.23", "Si65": "H69 1.48, H68 1.70, H66 1.76, W49 2.49, W64 2.54, W61 2.57", "H67": "W50 1.93, W49 2.00, W54 2.02"}, "bader_charges_e": {"W49": 0.14, "Si65": 1.25, "H67": -0.49, "sum over the atoms from the gas": -1.02}, "work_function_eV": 4.79, "dipole_e_Å": 0.18, "other_bonds_since_the_reactants": "W50–H67, W54–H67, W61–Si65, W61–H66, W64–Si65 and W64–H68 formed"}], "vibrations_at_its_top": {"method": "r²SCAN+rVV10, harmonic, with imaginary wavenumbers written as negative", "moving_atoms": "H4Si", "zero_point_energy_less_the_reactants_eV": -0.05, "wavenumbers_per_cm": [2230, 1706, 1598, 1542, 1137, 989, 692, 610, 587, 574, 402, 370, 248, 195, -389]}, "positions_Å": {"the saddle": "W49 3.70 5.20 12.69; W61 0.84 5.19 12.70; W64 1.82 2.55 12.68; Si65 2.38 4.18 14.53; H66 0.93 5.16 14.54; H67 3.35 5.84 14.33; H68 1.70 2.61 14.51; H69 2.54 4.18 16.00", "the path's end": "W49 3.69 5.18 12.68; W50 2.71 7.77 12.65; W54 5.48 7.73 12.65; W61 0.86 5.20 12.73; W64 1.82 2.55 12.67; Si65 2.37 4.18 14.53; H66 0.86 5.08 14.56; H67 4.02 6.85 13.73; H68 1.78 2.58 14.51; H69 2.51 4.19 16.01"}}], "rates": {"about": "Rates are by transition-state theory, from each named method's energies on r²SCAN+rVV10's structures, with a value for each temperature. The spread is the range of the methods' logarithms. rev-vdW-DF2 and optB88-vdW are close kin, so their agreement shows little. Gases are ideal, with their translation, rigid rotation, symmetry number and spin. Calculated vibrations are r²SCAN+rVV10's harmonic ones, of the whole molecule and of the surface's light atoms that it engages. A small imaginary one counts as real, and any under 50 cm⁻¹ is raised to that. Every site is taken to cover 0.2 nm², to match the calculated one, to ignore its neighbours and to trap each molecule that strikes it while it's empty. Desorption follows from that by detailed balance. “At once” marks a constant over kT/h, about 10¹³ s⁻¹, where this theory fails and no spread is given. A reaction's rate is how fast an unreacted site is converted for good, if that were its only reaction. A product can fall back until its by-product leaves, or until a further step uses it up, which is assumed to take a second. Only the time that a site spends unreacted is counted, so a rate can exceed that step's. An H atom that splits off an arriving molecule on a metal is assumed not to return. The rate includes the wait for a molecule, so it can't exceed the collisions, and methods that all reach that limit may still differ on the barrier. Tunnelling, other conformers and a weakly bound molecule's free gliding are left out, so the spread isn't the whole error. These are single steps on an ideal face, and not rates of growth.", "celsius": [150, 250, 350, 450], "gas_pressure_Pa": 10, "log10_collisions_with_a_site_per_second": [4.7, 4.6, 4.6, 4.5], "the_whole_molecule": {"vibrations": "calculated", "entropy_of_adsorption_J_per_mol_K_at_250_C_and_1_bar": -157, "desorption": {"log10_prefactor_per_second_at_250_C": 16.6, "arrhenius_activation_energy_eV_at_250_C": {"r²SCAN+rVV10": 3.14, "rev-vdW-DF2": 2.65, "optB88-vdW": 2.41}, "log10_rate_constant_per_second": {"r²SCAN+rVV10": [-20.8, -13.6, -8.8, -5.3], "rev-vdW-DF2": [-14.9, -8.9, -4.8, -1.9], "optB88-vdW": [-12.1, -6.6, -2.9, -0.2], "spread": [8.7, 7.0, 5.9, 5.1]}}, "log10_share_of_sites_taken_if_it_did_not_react": {"r²SCAN+rVV10": [0.0, 0.0, 0.0, 0.0], "rev-vdW-DF2": [0.0, 0.0, 0.0, 0.0], "optB88-vdW": [0.0, 0.0, 0.0, 0.0], "spread": [0.0, 0.0, 0.0, 0.0]}}, "reactions": [{"equation": "SiH₄ → SiH₃* + H*", "note": "By r²SCAN+rVV10 at 250 °C its H could return within a second, so its rate holds only if that H is carried off.", "vibrations": "calculated", "over_its_transition_state_from_the_bound_molecule": {"log10_prefactor_per_second_at_250_C": 13.0, "arrhenius_activation_energy_eV_at_250_C": {"r²SCAN+rVV10": 0.01, "rev-vdW-DF2": 0.01, "optB88-vdW": 0.01}, "log10_rate_constant_per_second": {"r²SCAN+rVV10": [12.9, 12.9, 12.9, 12.9], "rev-vdW-DF2": [12.9, 12.9, 12.9, 12.9], "optB88-vdW": [12.8, 12.9, 12.9, 12.9], "spread": [0.1, 0.0, 0.0, 0.0]}}, "log10_reverse_rate_constant_per_second": {"r²SCAN+rVV10": [8.4, 9.3, 10.0, 10.4], "rev-vdW-DF2": [8.9, 9.8, 10.3, 10.7], "optB88-vdW": [9.0, 9.8, 10.4, 10.8], "spread": [0.6, 0.5, 0.4, 0.4]}, "log10_chance_that_a_colliding_molecule_reacts_before_it_leaves": {"r²SCAN+rVV10": [0.0, 0.0, 0.0, 0.0], "rev-vdW-DF2": [0.0, 0.0, 0.0, 0.0], "optB88-vdW": [0.0, 0.0, 0.0, 0.0], "spread": [0.0, 0.0, 0.0, 0.0]}, "log10_rate_per_site_per_second": {"r²SCAN+rVV10": [4.7, 4.6, 4.6, 4.5], "rev-vdW-DF2": [4.7, 4.6, 4.6, 4.5], "optB88-vdW": [4.7, 4.6, 4.6, 4.5], "spread": [0.0, 0.0, 0.0, 0.0]}}]}, "run_times": ["placing of the adsorbate's starts, by geometry alone: 3 s on 4 vCPUs (AMD EPYC).", "relaxations with a learned potential, and not DFT, 2 runs (69 atoms): 1 to 18 s each on one shared H100.", "anneals by molecular dynamics, and relaxations with a learned potential, and not DFT, 2 runs (69 atoms): 23 to 69 s each on one shared H100.", "search for poses with the learned potential PET-MAD-S 1.6.0 and D3 (69 atoms): 578 s on 16 vCPUs (AMD EPYC).", "r²SCAN+rVV10 relaxation, with the learned potential PET-MAD choosing the steps, 5 runs (64 to 69 atoms): 85 to 1,352 s each on 16 vCPUs (AMD EPYC, Intel Xeon).", "r²SCAN+rVV10 single point, with a search for lower electronic states, 5 runs (64 to 69 atoms): 437 to 684 s each on 16 vCPUs (AMD EPYC, Intel Xeon).", "r²SCAN+rVV10 relaxation of a molecule in the DFT code, with the learned potential PET-MAD choosing the steps (5 atoms): 15 s on 8 vCPUs (AMD EPYC).", "r²SCAN+rVV10 single point of a molecule in the DFT code, with a search for lower electronic states (5 atoms): 26 s on 8 vCPUs (AMD EPYC).", "search for the step's paths with the learned potential PET-MAD and D3(BJ) (69 atoms): 516 s on 16 vCPUs (Intel Xeon).", "r²SCAN+rVV10 search for saddles and their ends in the DFT code, with the learned potential PET-MAD choosing the steps (69 atoms): 1,812 s on 32 vCPUs (AMD EPYC).", "rev-vdW-DF2 single point of a molecule in the DFT code, with a search for lower electronic states (5 atoms): 15 s on 8 vCPUs (AMD EPYC).", "optB88-vdW single point of a molecule in the DFT code, with a search for lower electronic states (5 atoms): 15 s on 8 vCPUs (AMD EPYC).", "RPBE single point of a molecule in the DFT code, with a search for lower electronic states (5 atoms): 9 s on 8 vCPUs (AMD EPYC).", "rev-vdW-DF2 single point, with a search for lower electronic states, 2 runs (64 to 69 atoms): 237 to 280 s each on 16 vCPUs (AMD EPYC).", "optB88-vdW single point, with a search for lower electronic states, 2 runs (64 to 69 atoms): 236 to 252 s each on 16 vCPUs (AMD EPYC).", "RPBE single point, with a search for lower electronic states, 2 runs (64 to 69 atoms): 229 to 243 s each on 16 vCPUs (AMD EPYC).", "rev-vdW-DF2 single points on 3 structures in the DFT code, with a search for lower electronic states (69 atoms): 3,483 s on 16 vCPUs (Intel Xeon).", "optB88-vdW single points on 3 structures in the DFT code, with a search for lower electronic states (69 atoms): 2,961 s on 16 vCPUs (Intel Xeon).", "RPBE single points on 3 structures in the DFT code, with a search for lower electronic states (69 atoms): 2,450 s on 16 vCPUs (Intel Xeon).", "r²SCAN+rVV10 force constants by finite differences in the DFT code, 3 runs (69 atoms): 1,152 to 2,967 s each on 16 vCPUs (AMD EPYC, Intel Xeon).", "r²SCAN+rVV10 force constants by finite differences in the DFT code (5 atoms): 64 s on 8 vCPUs (AMD EPYC)."]}